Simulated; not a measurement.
{"formula": "HfGe2O6", "space_group": "C2/c", "property": "Bader charges", "method": {"name": "r²SCAN, with Bader's analysis of the density", "program": "our DFT code", "known_error": "In our tests on over 100 crystals, our DFT code's and VASP's mean charges of an element differed by 0.01 e in the median, and by about 0.3 e at most, in perchlorates, where our DFT code's match a calculation with all the electrons."}, "notes": ["Sites are numbered by element in the order of the structure's list, and are given only where an element's atoms differ by 0.05 e or more.", "A Bader charge is not an oxidation state: in a salt it's usually smaller, and in an alloy it also counts how the atoms share the space.", "Our own script averages the atoms' charges, and gives any maximum of the density on a bond between two like atoms of a non-metal or metalloid to those atoms.", "The values leave out spin–orbit coupling.", "The remaining notes are on the crystal's structure and ground state.", "The gap in r²SCAN is typically 20 to 30% too narrow, by our tests."], "values": {"mean_charges_e": {"Hf": 2.76, "Ge": 2.55, "O": -1.31}, "charges_of_unlike_sites_e": {"O1": -1.35, "O2": -1.29, "O3": -1.3}, "mean_basin_volumes_Å3": {"Hf": 10.3, "Ge": 7.6, "O": 16.3}}, "structure": {"cell": {"a": 10.188, "b": 9.296, "c": 5.649, "beta": 109.48}, "sites": [["Hf", "4e", 0, 0.107, 0.25], ["Ge", "8f", 0.2012, 0.417, 0.2504], ["O", "8f", 0.1148, 0.0626, 0.6298], ["O", "8f", 0.134, 0.4911, 0.9528], ["O", "8f", 0.1456, 0.2405, 0.2303]], "relaxed_in": "r²SCAN", "starting_structure": "a calculated one from the Alexandria database"}, "ground_state": {"method": "r²SCAN", "program": "our DFT code", "energy_above_hull_meV_per_atom": 63, "magnetic_order": "none"}, "notes_on_the_results": {"notes": ["The basins leave out 2% of the cell, where the density is under 0.001 electrons per bohr³."]}, "run_times": {"this_property": ["Our DFT code, r²SCAN single point with Bader charges (18 atoms, 168 k-points): 14 s on 16 vCPUs (AMD EPYC)."]}}